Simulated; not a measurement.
{"formula": "Y2MnCu3Ga4", "space_group": "P-4m2", "property": "magnetic ground state among collinear orders", "method": {"name": "r²SCAN", "program": "dft", "known_error": "On metals of V to Ni other than oxides and halides in our tests, it told rightly whether a magnet has a net moment or is an antiferromagnet in 82 of 96, made strong magnets' net moments 14% too large on average, and gave moments to 13 of 22 that have no magnetic order. Its competing phases and elements may have used any of our builds. Put on one zero, their energies agreed within 0.13 meV per atom in nine of ten, but about one magnetic run in fifty ended in another state."}, "notes": ["The moments are spins alone, and a site's is that within a sphere whose radius is about 0.4 of its atom's shortest bond.", "A label such as Ga3 counts that element's sites, in the structure's order.", "Plain r²SCAN's moments in the antiferromagnetic metals that we tested were about right where the measured ones are large, but 1 to 2 μB too high where those are about 2 μB or less. Plain r²SCAN also gives moments, small or large, to many metals that have no magnetic order."], "caution": "Some of these results are doubtful; see the notes after them.", "values": {"magnetic_order": "antiferromagnetic", "kind_of_order_is_decided_in_this_method": true, "net_moment_μB_per_formula_unit": 0.0, "site_moments_μB": {"Mn": [3.69, -3.69], "Ga3": [0.06, -0.06]}, "list_of_orders": [{"order": "the ground state's order (spins opposed in none of the Mn–Mn pairs at 4.04 Å and all at 10.53 Å)", "energy_meV_per_magnetic_atom": -13.8}, {"order": "spins opposed in none of the Mn–Mn pairs at 4.04 Å and half at 10.53 Å", "energy_meV_per_magnetic_atom": -10.4}, {"order": "spins opposed in half of the Mn–Mn pairs at 4.04 Å and all at 10.53 Å", "energy_meV_per_magnetic_atom": -6.7}, {"order": "parallel spins", "energy_meV_per_magnetic_atom": 0}, {"order": "spins opposed in all of the Mn–Mn pairs at 4.04 Å and none at 10.53 Å", "energy_meV_per_magnetic_atom": 104}]}, "structure": {"cell": {"a": 4.048, "c": 10.489}, "sites": [["Y", "2g", 0, 0.5, 0.2551], ["Mn", "1a", 0, 0, 0], ["Cu", "1b", 0.5, 0.5, 0], ["Cu", "2g", 0, 0.5, 0.632], ["Ga", "1c", 0.5, 0.5, 0.5], ["Ga", "1d", 0, 0, 0.5], ["Ga", "2g", 0, 0.5, 0.8585]], "relaxed_in": "r²SCAN", "starting_structure": "a calculated one from the Alexandria database"}, "ground_state": {"method": "r²SCAN", "program": "dft", "energy_above_hull_meV_per_atom": 25}, "notes_on_the_results": {"notes": ["By their coarse meshes of k-points, the list's energies can be several meV off.", "Spins are parallel out to 9.05 Å, and opposed in all of the Mn–Mn pairs at 10.49 Å and in all at 11.24 Å. The spins form alternating (001) layers, 10.5 Å apart.", "This is the lowest state found from seven collinear starts. The list's distances and energies, per Mn, are from rougher runs with fewer k-points, on the structure relaxed from parallel spins. With the two compared states relaxed and with the full k-points, this state lies 19.6 meV per Mn below parallel spins. The list leaves out further states, from +5.6 up."]}}